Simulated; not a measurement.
{"series": "Guests making the same hops into vacancies of amorphous TaB₂, in which only the guest changes", "guest": "La", "host": "amorphous TaB₂", "what": "One La atom on a site of Ta, hopping into a vacancy of that site's element beside it. A real glass needn't diffuse by vacancies, which can close up, above all when it's warm.", "method": "Plane-wave PAW DFT in our DFT code, in neutral cells at the host's own lattice, with a Gaussian smearing of 0.1 eV and no vibrational terms. r²SCAN relaxed the atoms to about 0.025 eV/Å, and ran climbing-image elastic bands to 0.06, at the one k-point (¼, ¼, ¼) and without the program's default test that a top has only one unstable direction. Its energies are single points with a search for lower electronic states, on a shifted 2×2×2 mesh, with a smooth cutoff centred on 510 eV, and are extrapolated to no smearing. PBEsol and RPBE have the same structures, scaled to the host's volume in that functional, with no relaxation or search of their own, so a very low barrier can come out negative. They start from r²SCAN's state, or for a foreign guest from V to Ni afresh, with a moment on it.", "search": "The learned potential PET-MAD-S 1.6 tried 24 random vacancies, each with up to three of its nearest like atoms. 24 stayed open at both ends of a hop with a barrier, and each took its easiest such hop. r²SCAN ran 12 of them for the host's own atom, and these are among those that it confirmed. So they aren't a fair sample of all its sites, and probably favour that atom over a guest. A guest starts from that atom's band. The potential also relaxed three bowed paths for it, and r²SCAN ran the lowest that went another way, if that was about as low. Other neighbours' hops, and the vacancy's way back round the guest, weren't tried.", "definitions": "The substitution energy is that of exchanging a host atom for the guest, with both elements as reservoirs. It and the binding count from any lower state to which the host relaxed once its atom was put back (host_settled_by_eV). A vacancy's formation energy is against its own element too. The binding is positive where the guest makes the vacancy cheaper to form. The barrier is the path's top over its start. The activation over the host's own atom is the guest's barrier, less that atom's on the same hop and less the binding. An element's reference is its crystal, relaxed in each functional: double hexagonal close-packed La; body-centred cubic Ta. A rate is (kT/h) exp(−barrier/kT), with that prefactor assumed, for a guest that is already at the start. It ignores the hop back, and so is no rate of diffusion. Neighbours lie within 0.45 Å of the sum of the two covalent radii. Charges and volumes are Bader's, and are null where the program warned of unstable basins at or beside the guest, and for Be, whose charges proved erratic. Moments are Hirshfeld's, and in a host that is otherwise no magnet a small one on the cell alone may be an artefact. atoms_near lists those within 3.6 Å of the guest, by their x, y and z from it in Å. band is at the one k-point, and gives each image's distance of the guest from its start in Å, and its energy in eV. Of the other bands, an unfinished one was usually stopped as too high, so its top is no saddle, and one to no well ends under 0.05 eV below its top. band's_warnings are the program's own codes. estimated_change_at_a_relaxed_volume_eV comes from the pressures and the bulk modulus, and isn't included in any value.", "lab_check": "This sort of host hasn't been checked. In metallic glasses, changes between guests in the main method's mean activation over the host's own atom missed those in measured activation energies of diffusion by 105% of their size.", "known_errors": "Sites differ, and one guest's barriers in one host scatter by a median 60% of their mean. A missed path leaves a barrier too high. Twice as many bowed paths from another seed moved 48 barriers by a mean of 0.000 eV (0.0% of their mean size). Going from the one k-point to the mesh moved 1309 barriers of voids and vacancies by a mean of 0.05 eV (5% of their mean size), and a 3×3×3 mesh then moved 16 voids' barriers by a mean of 0.02 eV (1% of their mean size). VASP's r²SCAN, on the same structures, differed from 23 barriers by a mean of 0.005 eV (0.5% of their mean size). The test of a top's order left 13 voids' barriers unchanged, 12 of them in metallic glasses. Three more, in trial cells of nitrides, gave no comparison, as the repeat found a lower start. No larger cell was tried.", "the_host": {"cells": "3 periodic cells with no surface, chosen from four or five for a low energy and no strong Bragg peak, though so small a cell can be partly ordered or demixed. Learned potentials quenched them from the melt (NEP89, under 1 GPa, at about 40 K/ps). The learned PET-MAD-S 1.6 annealed each briefly and kept whichever of 520 or more local disturbances, swaps of unlike atoms among them, lowered it, and r²SCAN relaxed it to about zero stress. Such a glass can still settle further, and a deposited film can be more porous, less pure or crystalline.", "atoms_in_a_cell": {"B": 80, "Ta": 40}, "in_r²SCAN_without_spin": {"density_g_cm3": 11.28, "one_cell's_rough_bulk_modulus_GPa": 250, "states_at_the_Fermi_level_per_eV_and_atom": 0.24, "mean_Bader_charges_e": {"B": -0.72, "Ta": 1.44}}}, "over_the_hops": {"on_Ta_sites": {"substitution_energy_eV": {"count": 4, "mean": {"r²SCAN": 3.05, "PBEsol": 2.84, "RPBE": 2.77}, "r²SCAN's_range": [2.27, 3.76], "r²SCAN's_standard_error": 0.3, "methods'_agreement_beyond_0.05_eV": {"on_each_member's_sign": {"agree": 4, "disagree": 0}, "on_each_pair's_order": {"agree": 5, "disagree": 0, "too_close_to_tell": 1}}}, "binding_to_the_vacancy_eV": {"count": 2, "mean": {"r²SCAN": 0.68, "PBEsol": 0.6, "RPBE": 0.6}, "r²SCAN's_range": [0.63, 0.72], "r²SCAN's_standard_error": 0.05, "methods'_agreement_beyond_0.05_eV": {"on_each_member's_sign": {"agree": 2, "disagree": 0}, "on_each_pair's_order": {"agree": 1, "disagree": 0}}}, "barrier_eV": {"count": 2, "mean": {"r²SCAN": 0.98, "PBEsol": 1.07, "RPBE": 0.97}, "r²SCAN's_range": [0.7, 1.26], "r²SCAN's_standard_error": 0.28, "methods'_agreement_beyond_0.05_eV": {"on_each_member's_sign": {"agree": 2, "disagree": 0}, "on_each_pair's_order": {"agree": 1, "disagree": 0}}}, "activation_over_the_host's_own_atom_eV": {"count": 2, "mean": {"r²SCAN": -1.84, "PBEsol": -1.86, "RPBE": -1.72}, "r²SCAN's_range": [-1.86, -1.82], "r²SCAN's_standard_error": 0.02, "methods'_agreement_beyond_0.05_eV": {"on_each_member's_sign": {"agree": 2, "disagree": 0}, "on_each_pair's_order": {"agree": 0, "disagree": 0, "too_close_to_tell": 1}}}}}, "hops": [{"hop": 1, "cell": 1, "between_sites_of": "Ta", "barrier_eV": {"r²SCAN": 0.7, "PBEsol": 0.89, "RPBE": 0.75}, "end_over_start_eV": {"r²SCAN": 0.39, "PBEsol": 0.42, "RPBE": 0.41}, "substitution_energy_eV": {"r²SCAN": 2.27, "PBEsol": 2.09, "RPBE": 2.04}, "binding_to_the_vacancy_eV": {"r²SCAN": 0.63, "PBEsol": 0.51, "RPBE": 0.54}, "activation_over_the_host's_own_atom_eV": {"r²SCAN": -1.82, "PBEsol": -1.78, "RPBE": -1.64}, "barrier_of_the_host's_own_atom_eV": {"r²SCAN": 1.9, "PBEsol": 2.16, "RPBE": 1.85}, "vacancy's_formation_energy_with_no_guest_eV": {"r²SCAN": 2.58, "PBEsol": 2.84, "RPBE": 2.42}, "log10_of_the_hop's_rate_per_s": {"100 °C": {"r²SCAN": 3.5, "PBEsol": 0.8, "RPBE": 2.7, "spread": 2.7}, "400 °C": {"r²SCAN": 7.9, "PBEsol": 6.5, "RPBE": 7.5, "spread": 1.4}}, "in_r²SCAN": {"with_no_vacancy": {"distance_from_the_site_Å": 0.2, "neighbours": {"B": {"count": 11, "shortest_Å": 2.53, "mean_Å": 2.72}, "Ta": {"count": 8, "shortest_Å": 2.95, "mean_Å": 3.19}}, "charge_e": 1.2, "volume_Å³": 16.7, "moment_μB": 0.0}, "at_the_start": {"neighbours": {"B": {"count": 11, "shortest_Å": 2.53, "mean_Å": 2.75}, "Ta": {"count": 7, "shortest_Å": 2.97, "mean_Å": 3.25}}, "charge_e": 1.3, "volume_Å³": 17.7, "moment_μB": 0.0, "atoms_near": "B -1.17 -2.16 0.63; B -0.17 -1.70 1.98; B 2.19 -1.49 0.07; B 1.54 -1.41 1.65; B 1.69 2.04 0.33; B 0.16 2.60 0.81; B -1.54 2.22 0.47; B -2.37 -1.40 -0.49; B 1.49 -1.94 -1.44; B 0.46 0.65 -2.81; Ta -0.24 2.54 -1.52; Ta -0.73 -2.12 -2.08; B 1.29 -0.84 -2.73; Ta 0.70 0.38 3.06; Ta -2.57 0.58 -1.75; Ta 3.19 0.40 1.01; Ta 2.50 1.39 -1.82; B -3.13 1.36 0.52"}, "at_the_top": {"neighbours": {"B": {"count": 12, "shortest_Å": 2.54, "mean_Å": 2.9}, "Ta": {"count": 8, "shortest_Å": 2.88, "mean_Å": 3.51}}, "charge_e": 1.34, "volume_Å³": 19.2, "moment_μB": 0.0, "atoms_near": "B -0.48 -2.49 0.01; B 0.54 -2.11 1.41; B -0.72 2.54 -0.15; B -1.72 -1.78 -1.10; B 0.89 2.56 0.21; B 2.26 1.73 -0.27; B -2.79 0.72 0.00; Ta 1.43 0.04 2.50; B -2.03 1.91 -0.89; B 2.18 -1.69 1.01; Ta 0.45 2.19 -2.06; Ta -1.98 0.18 -2.39; B -0.23 -1.61 2.88; B 2.79 -1.75 -0.56; B -2.16 -2.53 0.37; B 1.05 0.29 -3.34; B -0.48 1.63 3.10; Ta -0.07 -2.37 -2.62"}, "moving_most_across_the_top": "the guest", "at_the_end": {"neighbours": {"B": {"count": 13, "shortest_Å": 2.51, "mean_Å": 2.75}, "Ta": {"count": 7, "shortest_Å": 2.96, "mean_Å": 3.41}}, "charge_e": 1.35, "volume_Å³": 17.4, "moment_μB": 0.0}, "jump_Å": 2.52, "neighbours_left_behind": 10, "other_atoms_that_moved_over_1_Å": [], "band": [[0.0, 0.0], [0.2, 0.41], [0.9, 0.7], [1.6, 0.44], [2.1, 0.17], [2.3, 0.51], [2.5, 0.35], [2.5, 0.31]], "band's_warnings": ["neb_end_point"], "moved_with_spin": false, "rise_in_the_cell's_pressure_from_start_to_top_GPa": 0.59, "estimated_change_at_a_relaxed_volume_eV": {"barrier": -0.04}}}, {"hop": 2, "cell": 1, "between_sites_of": "Ta", "doubts": ["Some of these results are doubtful; see the notes after them."], "barrier_eV": {"r²SCAN": 1.26, "PBEsol": 1.24, "RPBE": 1.19}, "end_over_start_eV": {"r²SCAN": -1.16, "PBEsol": -1.08, "RPBE": -0.93}, "substitution_energy_eV": {"r²SCAN": 3.07, "PBEsol": 2.87, "RPBE": 2.77}, "binding_to_the_vacancy_eV": {"r²SCAN": 0.72, "PBEsol": 0.69, "RPBE": 0.66}, "activation_over_the_host's_own_atom_eV": {"r²SCAN": -1.86, "PBEsol": -1.94, "RPBE": -1.79}, "barrier_of_the_host's_own_atom_eV": {"r²SCAN": 2.4, "PBEsol": 2.49, "RPBE": 2.32}, "vacancy's_formation_energy_with_no_guest_eV": {"r²SCAN": 2.21, "PBEsol": 2.64, "RPBE": 2.1}, "log10_of_the_hop's_rate_per_s": {"100 °C": {"r²SCAN": -4.1, "PBEsol": -3.8, "RPBE": -3.2, "spread": 0.9}, "400 °C": {"r²SCAN": 3.7, "PBEsol": 3.9, "RPBE": 4.2, "spread": 0.5}}, "in_r²SCAN": {"with_no_vacancy": {"distance_from_the_site_Å": 0.2, "neighbours": {"B": {"count": 14, "shortest_Å": 2.43, "mean_Å": 2.73}, "Ta": {"count": 9, "shortest_Å": 3.06, "mean_Å": 3.42}}, "charge_e": 1.27, "volume_Å³": 16.0, "moment_μB": 0.0}, "at_the_start": {"neighbours": {"B": {"count": 14, "shortest_Å": 2.43, "mean_Å": 2.71}, "Ta": {"count": 9, "shortest_Å": 3.05, "mean_Å": 3.55}}, "charge_e": 1.33, "volume_Å³": 16.4, "moment_μB": 0.0, "atoms_near": "B 1.23 2.04 0.51; B 1.11 1.14 1.92; B 0.51 -0.37 2.45; B 1.57 -1.55 -1.28; B -2.54 0.34 0.02; B 0.40 2.36 -0.91; B -0.07 -2.23 -1.33; B -2.15 -0.84 1.31; B -0.67 -1.69 1.96; B 0.96 1.35 -2.19; B 2.19 0.06 -1.86; B 2.58 1.08 0.96; B -1.29 -0.32 2.71; Ta -1.59 1.69 -1.98; Ta 1.42 -2.45 1.37; Ta 0.28 -0.70 -3.15; Ta -2.25 -1.53 -1.87; B -2.68 1.99 0.23; Ta -1.73 -3.08 0.45; Ta 3.46 -0.85 -0.10"}, "at_the_top": {"neighbours": {"B": {"count": 14, "shortest_Å": 2.47, "mean_Å": 2.72}, "Ta": {"count": 8, "shortest_Å": 3.0, "mean_Å": 3.53}}, "charge_e": 1.31, "volume_Å³": 16.8, "moment_μB": 0.0, "atoms_near": "B 1.48 1.95 0.28; B 1.88 0.30 1.57; B -2.48 0.24 0.05; B 0.65 -0.40 2.44; B 0.49 2.30 -1.00; B 0.01 -2.29 -1.25; B -2.06 -0.93 1.31; B 1.66 -1.63 -1.24; B -0.56 -1.78 1.95; B 1.05 1.25 -2.24; B -1.13 -0.36 2.66; B 2.31 -0.04 -1.87; Ta -1.48 1.60 -2.06; B 2.87 1.14 0.59; B -2.52 1.90 0.18; Ta 1.55 -2.48 1.37; Ta 0.39 -0.82 -3.14; Ta -2.15 -1.71 -1.92; Ta -1.60 -3.17 0.48"}, "moving_most_across_the_top": "B, 2.5 Å from the guest", "at_the_end": {"neighbours": {"B": {"count": 14, "shortest_Å": 2.5, "mean_Å": 2.83}, "Ta": {"count": 7, "shortest_Å": 3.06, "mean_Å": 3.38}}, "charge_e": 1.42, "volume_Å³": 17.8, "moment_μB": 0.0}, "jump_Å": 2.64, "neighbours_left_behind": 12, "other_atoms_that_moved_over_1_Å": ["Ta 1.3", "B 1.2", "B 1.2"], "band": [[0.0, 0.0], [0.1, 0.42], [0.2], [0.3, 0.11], [1.2, 0.92], [2.2, 0.04], [2.5, -0.86], [2.6, -1.17]], "moved_with_spin": false, "rise_in_the_cell's_pressure_from_start_to_top_GPa": 0.23, "estimated_change_at_a_relaxed_volume_eV": {"barrier": -0.01}}, "notes_on_the_results": {"doubts": ["The motion across the top is chiefly that of other atoms, so the barrier of the hopping atom's own step may differ.", "At the end, a host atom lies over 1 Å from its place in the hop of the host's own atom."]}}, {"hop": 3, "cell": 2, "between_sites_of": "Ta", "no_barrier": "From both sites the guest relaxed to within 1 Å of one place, so it makes no hop between them.", "no_binding": "The guest's places with and without the vacancy are 2.0 Å apart, so the difference between two sites would count as binding.", "doubts": ["At the start, the guest lies over 1 Å from its place in the hop of the host's own atom."], "substitution_energy_eV": {"r²SCAN": 3.09, "PBEsol": 2.93, "RPBE": 2.82}, "barrier_of_the_host's_own_atom_eV": {"r²SCAN": 2.2, "PBEsol": 2.27, "RPBE": 2.14}, "vacancy's_formation_energy_with_no_guest_eV": {"r²SCAN": 2.17, "PBEsol": 2.62, "RPBE": 2.06}, "in_r²SCAN": {"with_no_vacancy": {"distance_from_the_site_Å": 0.4, "neighbours": {"B": {"count": 13, "shortest_Å": 2.37, "mean_Å": 2.71}, "Ta": {"count": 10, "shortest_Å": 3.05, "mean_Å": 3.47}}, "charge_e": 1.28, "volume_Å³": 16.3, "moment_μB": 0.0}, "at_the_start": {"neighbours": {"B": {"count": 16, "shortest_Å": 2.38, "mean_Å": 2.88}, "Ta": {"count": 7, "shortest_Å": 2.97, "mean_Å": 3.51}}, "charge_e": 1.5, "volume_Å³": 17.7, "moment_μB": 0.0}}}, {"hop": 4, "cell": 3, "between_sites_of": "Ta", "no_barrier": "The guest hardly rests at its start, as its path rises by under 0.05 eV, on the band or in the single points.", "no_binding": "The pair falls from its start with hardly any barrier, so that is no resting place.", "substitution_energy_eV": {"r²SCAN": 3.76, "PBEsol": 3.47, "RPBE": 3.43}, "barrier_of_the_host's_own_atom_eV": {"r²SCAN": 1.09, "PBEsol": 0.97, "RPBE": 1.02}, "vacancy's_formation_energy_with_no_guest_eV": {"r²SCAN": 2.67, "PBEsol": 2.96, "RPBE": 2.54}, "in_r²SCAN": {"with_no_vacancy": {"distance_from_the_site_Å": 0.6, "neighbours": {"B": {"count": 13, "shortest_Å": 2.45, "mean_Å": 2.76}, "Ta": {"count": 9, "shortest_Å": 2.78, "mean_Å": 3.43}}, "charge_e": 1.21, "volume_Å³": 16.5, "moment_μB": 0.0}, "at_the_start": {"neighbours": {"B": {"count": 12, "shortest_Å": 2.51, "mean_Å": 2.75}, "Ta": {"count": 8, "shortest_Å": 3.05, "mean_Å": 3.53}}, "charge_e": 1.42, "volume_Å³": 17.7, "moment_μB": 0.0, "atoms_near": "B -0.48 1.24 2.13; B -1.41 1.57 -1.42; B -1.77 0.13 1.84; B 0.53 -1.61 -1.97; B 2.08 -1.41 -0.96; B -1.12 -2.05 -1.40; B -2.46 0.38 -1.20; B 2.75 0.19 -0.38; B 1.25 1.63 1.94; B -2.15 -1.48 1.43; B -1.91 -2.34 0.00; Ta 2.25 -0.65 1.97; B -0.09 1.93 -2.38; Ta -1.16 -0.11 -3.03; Ta 1.96 0.38 -2.62; Ta -2.49 2.04 0.75; B 0.84 -2.76 1.77; Ta 0.56 -3.39 -0.50; B 0.64 0.80 3.41; Ta -0.68 -1.36 3.23"}}}], "run_times": ["r²SCAN relaxations and elastic bands in our DFT code, for a hop into a vacancy, 4 runs (119 atoms): 23 to 34 s each on one H200.", "searches for lower electronic states, and single points in r²SCAN, PBEsol and RPBE, in our DFT code, 7 runs (119 to 120 atoms): 27 to 85 s each on one H200.", "a search for paths on the learned potential PET-MAD-S 1.6, 4 runs (119 atoms): 711 to 959 s each on 4 vCPUs (AMD EPYC).", "r²SCAN relaxations and elastic bands in our DFT code, for a hop into a vacancy, 4 runs (119 atoms): 17 to 38 s each on one H100.", "searches for lower electronic states, and single points in r²SCAN, PBEsol and RPBE, in our DFT code, 8 runs (119 to 120 atoms): 27 to 73 s each on one H100.", "r²SCAN relaxations in our DFT code, of a guest on the host's site, 4 runs (120 atoms): 115 to 183 s each on 8 vCPUs (AMD EPYC, AMD EPYC 9755, Intel Xeon).", "r²SCAN relaxation of an element's crystal in our DFT code, 2 runs (1 to 4 atoms): 11 to 338 s each on 8 vCPUs (AMD EPYC).", "PBEsol relaxation of an element's crystal in our DFT code, 2 runs (1 to 4 atoms): 8 to 19 s each on 8 vCPUs (AMD EPYC).", "RPBE relaxation of an element's crystal in our DFT code, 2 runs (1 to 4 atoms): 9 to 20 s each on 8 vCPUs (AMD EPYC)."]}